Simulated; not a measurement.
{"formula": "Y2ZrIr2In3", "space_group": "Amm2", "property": "orbital make-up of the electronic states", "method": {"name": "r²SCAN, with Löwdin's projections of the states", "program": "our DFT code", "known_error": "In our tests on 61 crystals, our DFT code and VASP agreed within 0.05 eV on a centre and 1 point on a share nine times in ten, but another choice of orbitals often changes a share by 10 to 60% of itself, and typically moves a centre by 0.1 eV, or by 0.3 for an early metal's d and 0.7 for a metal's p."}, "notes": ["Our DFT code projects the states on free atoms' orbitals, made orthogonal by Löwdin's method, and our own script averages over energy, so counts and shares are approximate.", "A shell's centre is the mean energy of the middle 80% of its filled states, over all its element's atoms, and its marks are the means around their 10% and 90% points. Its count includes its share of the bonds, so a formally empty shell has one too.", "Energies are from the Fermi level, and states are counted down to −12 eV, or −17 for Y 4d, Zr 4d, In 5s and In 5p. A shell may have gaps between its marks, so its centre is a mean and needn't be a level. Weight in a distant band can pull a mark far out, and the centre too.", "Densities of states are of both spins, and are converged to about 5%, except beside narrow peaks and in dips. Those at the Fermi level are averaged over about 0.1 eV, so beside a steep edge they take in its tail.", "The rest of the states lies in shells that aren't named, such as most elements' outer s, or in no orbital, as between the atoms. Most metals' empty p shells aren't projected on, so their neighbours' counts and shares take in part of that weight.", "The d shell of Y is wide enough to take in part of the neighbours' states, so its weight in the filled states and at the Fermi level can be too high.", "These states are calculated without spin–orbit coupling, which would split In 5p and Ir 5d."], "values": {"filled_shells": {"Y 4d": {"electrons_per_atom": 2.1, "centre_eV": -2.43, "lower_mark_eV": -5.3, "upper_mark_eV": -0.4}, "Zr 4d": {"electrons_per_atom": 2.9, "centre_eV": -2.61, "lower_mark_eV": -4.9, "upper_mark_eV": -0.5}, "Ir 5d": {"electrons_per_atom": 8.1, "centre_eV": -2.53, "lower_mark_eV": -3.7, "upper_mark_eV": -1.1}, "In 5s": {"electrons_per_atom": 1.1, "centre_eV": -5.84, "lower_mark_eV": -8.0, "upper_mark_eV": -1.9}, "In 5p": {"electrons_per_atom": 2.2, "centre_eV": -2.63, "lower_mark_eV": -6.2, "upper_mark_eV": -0.4}}, "states_at_the_fermi_level_per_eV_per_atom": 0.53, "mean_states_per_eV_per_atom_in_ranges_from_the_fermi_level": {"−1.5 to 0 eV": 0.62, "−0.3 to 0 eV": 0.56, "0 to 0.3 eV": 0.5, "0 to 1.5 eV": 0.43}, "shares_at_the_fermi_level_percent": {"In 5p": 32, "Y 4d": 23, "Ir 5d": 20, "Zr 4d": 14, "In 5s": 3, "the rest": 8}, "states_at_the_fermi_level_per_eV_per_atom_of_its_element": {"Y 4d": 0.48, "Zr 4d": 0.6, "Ir 5d": 0.43, "In 5s": 0.041, "In 5p": 0.46}}, "structure": {"cell": {"a": 3.517, "b": 13.088, "c": 7.641}, "sites": [["Y", "4d", 0, 0.2101, 0], ["Zr", "2a", 0, 0, 0.3582], ["Ir", "4e", 0.5, 0.1557, 0.2942], ["In", "2b", 0.5, 0, 0.0217], ["In", "4e", 0.5, 0.1143, 0.6686]], "relaxed_in": "r²SCAN", "starting_structure": "a calculated one from the Open Quantum Materials Database"}, "ground_state": {"method": "r²SCAN", "program": "our DFT code", "energy_above_hull_meV_per_atom": 64, "magnetic_order": "none"}, "notes_on_the_results": {"notes": ["Within 1.5 eV of the Fermi level the density of states, per eV and atom and averaged over about 0.1 eV, is highest (0.85) at −0.60 eV. Within 1.5 eV of the Fermi level it is lowest (0.32) at +0.85 eV."]}, "run_times": {"this_property": ["Our DFT code, r²SCAN single point with density of states (8 atoms, 360 k-points, 1,900-point k-mesh for the density of states): 47 s on 16 vCPUs (AMD EPYC)."]}}